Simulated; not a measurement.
{"formula": "MnO2", "space_group": "C2/m", "property": "surface energy and band edges", "of": {"face": "(2 0 -1)", "termination": "O, with O at 0.20 Å and Mn at 0.41 Å beneath it as cut"}, "method": {"name": "r²SCAN+U (U = 1.7 eV on Mn) on a slab, with HSE06 for the band edges that are marked so", "program": "dft"}, "notes": ["The cut breaks 8.7 Mn–O (1.89 Å) bonds per nm², for the two new faces together.", "With a U, the d or f electrons at a face may have several states, and no other was sought.", "The slab is bare and stoichiometric. A learned potential (PET-OMat) chose its cut and starting positions, from which r²SCAN+U relaxed it, with its middle held.", "The remaining notes are on the crystal's structure and ground state.", "In our tests on oxides, the gap in r²SCAN with a U missed measured ones by 0.5 eV on average, and was about as often too wide as too narrow.", "r²SCAN+U can choose the wrong magnetic order, or give one to a crystal that really has none."], "caution": "Some of these results are doubtful; see the notes after them.", "structure": {"cell": {"a": 13.619, "b": 2.87, "c": 4.467, "beta": 92.57}, "sites": [["Mn", "2a", 0, 0, 0], ["Mn", "4i", 0.3412, 0, 0.4788], ["O", "4i", 0.0994, 0, 0.3104], ["O", "4i", 0.2281, 0, 0.7148], ["O", "4i", 0.4378, 0, 0.1873]], "relaxed_in": "r²SCAN+U (U = 1.7 eV on Mn)", "starting_structure": "a calculated one from the Materials Project", "slab": {"atoms": 45, "thickness_A": 19.1, "surface_cell": {"a": 2.87, "b": 8.1, "gamma": 79.8}}}, "values": {"surface_energy_J_per_m2": null, "ionisation_energy_eV": null, "electron_affinity_eV": null}, "ground_state": {"method": "r²SCAN+U", "program": "dft", "energy_above_hull_meV_per_atom": 0, "magnetic_order": "ferrimagnetic"}, "notes_on_the_results": {"notes": ["The slab, or the cell that it's set against, may not have kept the crystal's state of spins and orbitals, since the slab has under a quarter of that cell's gap. So its figures are unreliable, and none is given as a value."], "on_the_method": {"known_error": "None applies, since it gives no value."}}, "run_times": {"this_property": ["The learned potential PET-OMat, first guess at the structure, which DFT may not use (9 atoms): 9 s on 4 vCPUs (AMD EPYC).", "The learned potential PET-OMat, screening and relaxations of candidate slabs, 3 runs (at most 96 atoms): from 88 s (1 face) to 7.6 min (14 faces) on 16 vCPUs (AMD EPYC), summing to 11 min.", "r²SCAN+U relaxation in a fixed cell, 7 runs (spin-polarised, cell with vacuum): from 37 s (27 atoms, 12 k-points, 7 steps) to 3.0 min (45 atoms, 65 k-points, 6 steps) on 16 vCPUs (Intel Xeon), summing to 9.6 min.", "r²SCAN+U single point, 11 runs (spin-polarised): from 7 s (9 atoms, 400 k-points) to 6.5 min (45 atoms, 133 k-points, cell with vacuum) on 16 vCPUs, summing to 20 min.", "r²SCAN+U single point, 3 runs (spin-polarised): from 24 s (9 atoms, 126 k-points) to 56 s (27 atoms, 12 k-points, cell with vacuum) on 4 vCPUs (Intel Xeon), summing to 1.9 min.", "HSE06 single point with band energies (9 atoms, 100 k-points, bands at 6 k-points, spin-polarised): 23 s on 16 vCPUs (AMD EPYC).", "r²SCAN+U single point with band energies (9 atoms, 100 k-points, bands at 1 k-point, spin-polarised): 9 s on 4 vCPUs (Intel Xeon).", "r²SCAN+U single point with band energies, 2 runs (45 atoms, bands at 44 k-points, spin-polarised, cell with vacuum): 2.6 min (40 k-points) and 4.0 min (50 k-points) on 16 vCPUs (Intel Xeon).", "HSE06 single point, 3 runs (27 atoms, spin-polarised, cell with vacuum): from 2.3 min (12 k-points) to 9.4 min (21 k-points) on 16 vCPUs (Intel Xeon), summing to 14 min.", "Together these used 17 vCPU-hours.", "These runs were for 3 cuts of its faces together."]}}